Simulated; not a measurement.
{"formula": "Ga3Sn5", "space_group": "P4/mmm", "property": "Bader charges", "method": {"name": "r²SCAN, with Bader's analysis of the density", "program": "our DFT code", "known_error": "In our tests on over 100 crystals, our DFT code's and VASP's mean charges of an element differed by 0.01 e in the median, and by about 0.3 e at most, in perchlorates, where our DFT code's match a calculation with all the electrons."}, "notes": ["A Bader charge is not an oxidation state: in a salt it's usually smaller, and in an alloy it also counts how the atoms share the space.", "Our own script averages the atoms' charges, and gives any maximum of the density on a bond between two like atoms of a non-metal or metalloid to those atoms.", "Electrons between the atoms, as in an electride, count as an atom's unless the density has a maximum there.", "The values leave out spin–orbit coupling.", "The remaining notes are on the crystal's structure and ground state.", "r²SCAN puts grey tin, the reference for Sn, about 0.1 eV per atom too far below white tin, the metal (against the real difference in Mehl et al., arXiv:2010.07168). So a metal's formation energy can be about 0.1 eV too high for each Sn atom, as our fit to measured intermetallics also finds, with a wide scatter. That changes its energy above the hull only where elemental Sn is a competing phase."], "caution": "The crystal's structure or ground state is in some doubt; see the notes after the results.", "values": {"mean_charges_e": {"Ga": -0.04, "Sn": 0.02}, "mean_basin_volumes_Å3": {"Ga": 21.0, "Sn": 25.9}}, "structure": {"cell": {"a": 3.9, "c": 12.649}, "sites": [["Ga", "1a", 0, 0, 0], ["Ga", "2h", 0.5, 0.5, 0.3854], ["Sn", "1b", 0, 0, 0.5], ["Sn", "2g", 0, 0, 0.2525], ["Sn", "2h", 0.5, 0.5, 0.1249]], "relaxed_in": "r²SCAN", "starting_structure": "a calculated one from the Alexandria database"}, "ground_state": {"method": "r²SCAN", "program": "our DFT code", "energy_above_hull_meV_per_atom": 228, "magnetic_order": "none"}, "notes_on_the_results": {"notes": ["The remaining notes are on the crystal's structure and ground state.", "The crystal's relaxation moved far from the starting structure.", "Started from a learned potential's guess instead, DFT relaxes the crystal into another form, with space group P4/mmm and 23.76 Å³ per atom, which is 6 meV per atom lower, and which the energy above the hull doesn't count."]}, "run_times": {"this_property": ["Our DFT code, r²SCAN single point with Bader charges (8 atoms, 486 k-points): 25 s on 4 vCPUs (AMD EPYC)."]}}